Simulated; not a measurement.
{"formula": "Pd6AuIn2", "space_group": "C2/m", "property": "orbital make-up of the electronic states", "method": {"name": "r²SCAN, with Löwdin's projections of the states", "program": "our DFT code", "known_error": "In our tests on 61 crystals, our DFT code and VASP agreed within 0.05 eV on a centre and 1 point on a share nine times in ten, but another choice of orbitals often changes a share by 10 to 60% of itself, and typically moves a centre by 0.1 eV, or by 0.3 for an early metal's d and 0.7 for a metal's p."}, "notes": ["Our DFT code projects the states on free atoms' orbitals, made orthogonal by Löwdin's method, and our own script averages over energy, so counts and shares are approximate.", "A shell's centre is the mean energy of the middle 80% of its filled states, over all its element's atoms, and its marks are the means around their 10% and 90% points. Its count includes its share of the bonds, so a formally empty shell has one too.", "Energies are from the Fermi level, and states are counted down to −12 eV, or −17 for In 5s and In 5p. A shell may have gaps between its marks, so its centre is a mean and needn't be a level. Weight in a distant band can pull a mark far out, and the centre too.", "Densities of states are of both spins, and are converged to about 5%, except beside narrow peaks and in dips. Those at the Fermi level are averaged over about 0.1 eV, so beside a steep edge they take in its tail.", "The rest of the states lies in shells that aren't named, such as most elements' outer s, or in no orbital, as between the atoms. Most metals' empty p shells aren't projected on, so their neighbours' counts and shares take in part of that weight.", "These states are calculated without spin–orbit coupling, which would split Au 5d and In 5p."], "values": {"filled_shells": {"Pd 4d": {"electrons_per_atom": 9.4, "centre_eV": -2.6, "lower_mark_eV": -4.6, "upper_mark_eV": -1.0}, "Au 5d": {"electrons_per_atom": 9.7, "centre_eV": -4.44, "lower_mark_eV": -5.6, "upper_mark_eV": -1.9}, "In 5s": {"electrons_per_atom": 1.1, "centre_eV": -6.3, "lower_mark_eV": -8.0, "upper_mark_eV": -1.8}, "In 5p": {"electrons_per_atom": 2.0, "centre_eV": -3.69, "lower_mark_eV": -5.9, "upper_mark_eV": -0.8}}, "states_at_the_fermi_level_per_eV_per_atom": 0.39, "mean_states_per_eV_per_atom_in_ranges_from_the_fermi_level": {"−1.5 to 0 eV": 1.18, "−0.3 to 0 eV": 0.39, "0 to 0.3 eV": 0.39, "0 to 1.5 eV": 0.32}, "shares_at_the_fermi_level_percent": {"Pd 4d": 55, "In 5p": 22, "In 5s": 4, "Au 5d": 2, "the rest": 16}, "states_at_the_fermi_level_per_eV_per_atom_of_its_element": {"Pd 4d": 0.33, "Au 5d": 0.088, "In 5s": 0.074, "In 5p": 0.39}}, "structure": {"cell": {"a": 7.564, "b": 4.681, "c": 8.311, "beta": 96.09}, "sites": [["Pd", "4i", 0.0041, 0, 0.3336], ["Pd", "4i", 0.3303, 0, 0.5525], ["Pd", "4i", 0.3308, 0, 0.8894], ["Au", "2a", 0, 0, 0], ["In", "4i", 0.3389, 0, 0.2299]], "relaxed_in": "r²SCAN", "starting_structure": "a calculated one from the Alexandria database"}, "ground_state": {"method": "r²SCAN", "program": "our DFT code", "energy_above_hull_meV_per_atom": 50, "magnetic_order": "none"}, "notes_on_the_results": {"notes": ["Within 1.5 eV of the Fermi level the density of states, per eV and atom and averaged over about 0.1 eV, is highest (2.29) at −1.40 eV. Within 1.5 eV of the Fermi level it is lowest (0.27) at +0.95 eV."]}, "run_times": {"this_property": ["Our DFT code, r²SCAN single point with density of states (9 atoms, 405 k-points, 2,312-point k-mesh for the density of states): 81 s on 16 vCPUs (Intel Xeon)."]}}